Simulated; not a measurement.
{"formula": "Hg2Ge2AsP3", "space_group": "C2", "property": "surface energy and work function", "of": {"face": "(1 0 0)", "terminations": ["HgGe, with 2 P at 1.34 Å beneath it as cut", "AsP, with HgGe at 1.42 Å beneath it as cut"]}, "method": {"name": "r²SCAN on a slab", "program": "dft", "known_error": "In our r²SCAN tests, work functions were 0.2 eV too low on average and up to 0.7 (37 faces of 16 crystals), and five elements' mean surface energies within 21% of measurement; compounds' are untested."}, "notes": ["The surface stress is rough: in our test on one face of a metal, it went from 0.8 to 1.9 N/m with the mesh and the thickness.", "The cut breaks 3.0 Ge–As (2.43 Å), 3.0 Ge–P (2.34 Å), 3.0 Hg–As (2.65 Å) and 3.0 Hg–P (2.54 Å) bonds per nm², for the two new faces together.", "The slab's two sides differ, so its energy and stress are their means, and any pair of numbers is in the order of the terminations.", "The slab is bare and stoichiometric. A learned potential (PET-OMat) chose its cut and starting positions, from which r²SCAN relaxed it, with its middle held. A reconstruction may have been missed, and no other thickness was tried.", "The values leave out spin–orbit coupling.", "The remaining notes are on the crystal's structure and ground state.", "The ground state's two gaps alone don't show whether spin–orbit coupling has inverted the bands."], "caution": "The crystal's structure or ground state is in some doubt; see the notes after the results.", "values": {"mean_surface_energy_J_per_m2": 0.79, "work_function_eV": [4.3, 5.37], "mean_tensile_surface_stress_averaged_over_directions_N_per_m": 1.0, "outer_atoms_move_out_from_slab_middle_A": [{"Ge": 0.08, "Hg": -0.51}, {"P": -0.14, "As": -0.04}]}, "structure": {"cell": {"a": 12.421, "b": 5.773, "c": 5.803, "beta": 117.37}, "sites": [["Hg", "4c", 0.1303, 0, 0.8684], ["Ge", "4c", 0.1263, 0.4854, 0.38], ["As", "2a", 0, 0.7164, 0], ["P", "2b", 0, 0.2701, 0.5], ["P", "4c", 0.2494, 0.2365, 0.282]], "relaxed_in": "r²SCAN", "starting_structure": "a calculated one from the Open Quantum Materials Database", "slab": {"atoms": 24, "thickness_A": 16.5, "surface_cell": {"a": 5.77, "b": 5.8, "gamma": 90.0}}}, "ground_state": {"method": "r²SCAN", "program": "dft", "energy_above_hull_meV_per_atom": 22, "magnetic_order": "none"}, "notes_on_the_results": {"notes": ["Relaxing forms new As–P bonds of 2.28 Å.", "Another cut of this face gives 0.66 J/m².", "The remaining notes are on the crystal's structure and ground state.", "In r²SCAN, a gap as narrow as this crystal's is often half the real one, or less."]}, "run_times": {"this_property": ["The learned potential PET-OMat, first guess at the structure, which DFT may not use (8 atoms): 12 s on 4 vCPUs (AMD EPYC).", "The learned potential PET-OMat, screening and relaxations of candidate slabs, 3 runs (at most 112 atoms): from 78 s (1 face) to 4.3 min (15 faces) on 16 vCPUs (AMD EPYC), summing to 7.0 min.", "r²SCAN relaxation in a fixed cell, 8 runs (cell with vacuum): from 64 s (24 atoms, 42 k-points, 6 steps) to 3.0 min (48 atoms, 28 k-points, 11 steps) on 16 vCPUs (AMD EPYC), summing to 15 min.", "r²SCAN single point, 16 runs: from 31 s (8 atoms, 1,040 k-points) to 2.0 min (48 atoms, 48 k-points, cell with vacuum) on 16 vCPUs (AMD EPYC), summing to 18 min.", "r²SCAN single point with band energies, 4 runs (48 atoms, cell with vacuum): from 2.0 min (50 k-points, bands at 18 k-points) to 2.6 min (48 k-points, bands at 17 k-points) on 16 vCPUs (AMD EPYC), summing to 9.3 min.", "Together these used 13 vCPU-hours.", "These runs were for 8 cuts of its faces together."]}}